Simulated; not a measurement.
{"material": "amorphous Hf₀.₆Nb₀.₄O₁.₆N₀.₄ on GaN", "family": "amorphous insulators on GaN and silicon carbide", "design": {"channel": "GaN", "host": "Hf", "guest": "Nb", "share": 0.4, "nitrogen": 0.2}, "what": "one cell of amorphous Hf₀.₆Nb₀.₄O₁.₆N₀.₄", "formula": "Hf21Nb14N14O56", "method": "Quenched from the melt with the learned potential PET-MAD, which also gave the vibrations, and relaxed with its cell in r²SCAN (our DFT code). The gap with vibrations is from one snapshot, so its difference from the gap at rest is noisy. A gap is at Γ. It passes over one filled level for every 20 anions, and up to as many empty ones that are spread over fewer than ten atoms. The optical permittivity is from r²SCAN in VASP.", "check_against_measurements": {"summary": "Barriers for holes were compared with 18 photoemission values from three groups, mostly of simple oxides on GaN. A change of insulator within one group's values was 0.63 eV off, against 1.03 eV for predicting no change, but among the metal oxides alone it was hardly better than predicting no change. Barriers for electrons failed the same check (1.6 eV off, no better than no change), and oxynitrides, the interface's own dipole and the other properties are unchecked.", "properties": {"barrier for holes": {"bar": "missed, with an error in a change of 0.63 eV, where 0.5 was allowed and predicting no change gives 1.03", "least_change_taken_as_resolved": "0.65 eV"}}, "failed": {"barrier for electrons": "an error in a change of 1.63 eV, against a bar of 0.50 and 1.60 for predicting no change"}}, "known_limit": "Against 12 measured cases on GaN and SiC, ten of this method's conduction edges were within about 0.8 eV, as often high as low. MgO's was about 3 eV too low, and that of an oxide of Al and Ti 1.5 eV too high. So a change in the barrier for electrons between insulators was no better than predicting none.", "caveats": ["By our own rule, a cell is partly crystallised if its cations' strongest Bragg peak is over half a perfect crystal's. Glassy ones have 0.15 to 0.4 of it, and some lie between.", "The hybrid's gaps of these glasses can miss those of real films by about 2 eV either way. Silica's is 9.9 eV against a measured 8.9 (Afanas'ev and Stesmans, 2000), and MgO's barriers on GaN are 2.3 eV for holes and 0.1 for electrons, against a measured 1.2 and 2.8 (Supardan and colleagues, 2019)."], "quench_ps": 14.7, "partly_crystallised": false, "density_g_cm3": 6.813, "optical_permittivity_zz": 4.687, "gap_ev": {"r2scan": 3.081, "hse06": 3.975, "dielectric_dependent_pbe0": 4.428, "dielectric_dependent_pbe0_with_vibrations": 4.405}, "cations": {"Hf": {"anions_around": 6.19, "median_bond_angstrom": 2.118}, "Nb": {"anions_around": 5.571, "median_bond_angstrom": 2.021}}, "largest_force_left_ev_angstrom": 0.035, "structure_from_learned_potential": {"lattice_angstrom": [[11.478, 0.0, 0.0], [0.0, 11.478, 0.0], [0.0, 0.0, 11.478]], "sites_fractional": [["O", 0.0738, 0.5109, 0.5297], ["O", 0.0985, 0.4198, 0.1179], ["O", 0.4854, 0.1592, 0.8992], ["O", 0.1148, 0.8613, 0.8971], ["N", 0.664, 0.0841, 0.7919], ["O", 0.8307, 0.8118, 0.4304], ["O", 0.1851, 0.0603, 0.7868], ["Nb", 0.2875, 0.6831, 0.5995], ["Nb", 0.6111, 0.7349, 0.1458], ["O", 0.5848, 0.1677, 0.3762], ["Hf", 0.1249, 0.4329, 0.6942], ["O", 0.3634, 0.8273, 0.6492], ["N", 0.9727, 0.3273, 0.6617], ["Nb", 0.0815, 0.8068, 0.0452], ["Nb", 0.6239, 0.295, 0.4479], ["O", 0.3957, 0.2687, 0.197], ["Hf", 0.6713, 0.0507, 0.6048], ["O", 0.2026, 0.4423, 0.8619], ["O", 0.7711, 0.5771, 0.853], ["O", 0.4162, 0.3086, 0.7444], ["Hf", 0.0125, 0.7249, 0.7807], ["Hf", 0.544, 0.7832, 0.6149], ["Hf", 0.7162, 0.7546, 0.848], ["O", 0.3255, 0.0418, 0.2121], ["N", 0.2039, 0.5901, 0.2652], ["N", 0.0118, 0.5457, 0.7879], ["Hf", 0.8734, 0.1451, 0.3635], ["O", 0.1306, 0.2019, 0.1924], ["O", 0.88, 0.8208, 0.858], ["N", 0.567, 0.8461, 0.786], ["Hf", 0.8792, 0.8687, 0.2686], ["O", 0.706, 0.9239, 0.9493], ["O", 0.6333, 0.6857, 0.4699], ["O", 0.4169, 0.5947, 0.326], ["Nb", 0.3513, 0.4617, 0.9554], ["N", 0.8745, 0.3203, 0.198], ["Hf", 0.8623, 0.4385, 0.778], ["N", 0.4459, 0.6304, 0.5697], ["O", 0.9665, 0.9882, 0.3632], ["Hf", 0.3653, 0.9213, 0.0936], ["N", 0.6087, 0.4123, 0.3121], ["O", 0.0012, 0.474, 0.3283], ["O", 0.1804, 0.7462, 0.7263], ["Nb", 0.6975, 0.0275, 0.0996], ["Hf", 0.8059, 0.2842, 0.03], ["Hf", 0.0764, 0.5034, 0.9666], ["Hf", 0.5853, 0.2557, 0.7928], ["O", 0.1935, 0.2672, 0.719], ["O", 0.1994, 0.7144, 0.4705], ["O", 0.0082, 0.2601, 0.3989], ["Nb", 0.0332, 0.335, 0.2374], ["O", 0.8542, 0.5938, 0.1582], ["Hf", 0.7999, 0.6678, 0.5363], ["Nb", 0.5427, 0.5576, 0.4056], ["O", 0.2733, 0.5215, 0.6543], ["O", 0.699, 0.4323, 0.0812], ["O", 0.4333, 0.501, 0.1154], ["O", 0.2227, 0.8098, 0.1282], ["N", 0.4435, 0.5471, 0.8513], ["O", 0.6152, 0.2259, 0.6137], ["O", 0.7346, 0.3277, 0.8716], ["O", 0.6113, 0.4388, 0.745], ["Nb", 0.2802, 0.1764, 0.1291], ["Hf", 0.5446, 0.3427, 0.1521], ["O", 0.6451, 0.6165, 0.2532], ["O", 0.2857, 0.0677, 0.9985], ["O", 0.8291, 0.5061, 0.6151], ["O", 0.6503, 0.2012, 0.1146], ["O", 0.628, 0.6753, 0.9875], ["O", 0.5308, 0.9912, 0.0547], ["Hf", 0.268, 0.9041, 0.7877], ["Nb", 0.8167, 0.0047, 0.8299], ["N", 0.2477, 0.5865, 0.0246], ["O", 0.3715, 0.8726, 0.9221], ["O", 0.9702, 0.8959, 0.1138], ["O", 0.8152, 0.1061, 0.0058], ["O", 0.9361, 0.3834, 0.9468], ["O", 0.5146, 0.4204, 0.5147], ["Nb", 0.7866, 0.4901, 0.2431], ["O", 0.5164, 0.3659, 0.9699], ["N", 0.7123, 0.8609, 0.1749], ["Hf", 0.9306, 0.4066, 0.4996], ["O", 0.0055, 0.7375, 0.2953], ["Nb", 0.3287, 0.6313, 0.1615], ["O", 0.8139, 0.543, 0.4037], ["O", 0.7898, 0.3026, 0.4353], ["O", 0.5734, 0.9297, 0.5368], ["O", 0.701, 0.7086, 0.6766], ["O", 0.0547, 0.0237, 0.5913], ["Hf", 0.6182, 0.5017, 0.9154], ["Hf", 0.919, 0.9337, 0.5376], ["Nb", 0.0932, 0.6215, 0.3687], ["Hf", 0.4509, 0.4739, 0.6795], ["O", 0.2944, 0.2854, 0.984], ["Hf", 0.3155, 0.18, 0.8366], ["O", 0.939, 0.1127, 0.8155], ["O", 0.017, 0.6694, 0.9871], ["N", 0.805, 0.9434, 0.6821], ["O", 0.7952, 0.0514, 0.2344], ["O", 0.9441, 0.7534, 0.6211], ["Hf", 0.0565, 0.1553, 0.698], ["O", 0.4006, 0.0265, 0.7612], ["Nb", 0.5312, 0.983, 0.8699], ["N", 0.4495, 0.7682, 0.1576], ["N", 0.8109, 0.0781, 0.5056]]}, "structure_after_r2scan": {"lattice_angstrom": [[11.589, 0.166, -0.052], [0.166, 11.264, 0.078], [-0.052, 0.078, 11.469]], "sites_fractional": [["O", 0.0693, 0.5073, 0.519], ["O", 0.0908, 0.4235, 0.1213], ["O", 0.4832, 0.16, 0.8982], ["O", 0.1231, 0.8458, 0.9135], ["N", 0.6612, 0.0844, 0.7914], ["O", 0.8543, 0.7972, 0.4225], ["O", 0.1807, 0.0582, 0.7976], ["Nb", 0.2806, 0.6926, 0.5912], ["Nb", 0.6163, 0.7343, 0.1444], ["O", 0.5842, 0.1647, 0.3848], ["Hf", 0.1255, 0.4349, 0.6888], ["O", 0.3559, 0.8331, 0.6484], ["N", 0.9729, 0.3269, 0.6621], ["Nb", 0.0836, 0.7911, 0.0622], ["Nb", 0.6273, 0.2953, 0.4487], ["O", 0.3981, 0.2771, 0.1938], ["Hf", 0.6721, 0.0522, 0.6013], ["O", 0.2082, 0.4505, 0.8546], ["O", 0.7685, 0.5759, 0.8522], ["O", 0.4134, 0.3115, 0.741], ["Hf", 0.0146, 0.7256, 0.7884], ["Hf", 0.5369, 0.7881, 0.6161], ["Hf", 0.7177, 0.756, 0.8455], ["O", 0.3359, 0.0443, 0.2156], ["N", 0.2079, 0.5679, 0.273], ["N", 0.0108, 0.5429, 0.7872], ["Hf", 0.8788, 0.1431, 0.3598], ["O", 0.1364, 0.2023, 0.1957], ["O", 0.8799, 0.8235, 0.8608], ["N", 0.5609, 0.8438, 0.7887], ["Hf", 0.8878, 0.8703, 0.2612], ["O", 0.705, 0.923, 0.947], ["O", 0.6294, 0.6946, 0.4717], ["O", 0.4164, 0.5976, 0.3263], ["Nb", 0.3541, 0.4659, 0.9539], ["N", 0.8763, 0.3106, 0.1988], ["Hf", 0.8649, 0.4355, 0.7793], ["N", 0.4399, 0.6375, 0.565], ["O", 0.9733, 0.9847, 0.3639], ["Hf", 0.3689, 0.9184, 0.0971], ["N", 0.6105, 0.4118, 0.3119], ["O", 0.9772, 0.4812, 0.3185], ["O", 0.1767, 0.7483, 0.7237], ["Nb", 0.6994, 0.0248, 0.0987], ["Hf", 0.8085, 0.2832, 0.0295], ["Hf", 0.0793, 0.4961, 0.9639], ["Hf", 0.583, 0.259, 0.7943], ["O", 0.1926, 0.2658, 0.716], ["O", 0.1843, 0.72, 0.4637], ["O", 0.0112, 0.2615, 0.402], ["Nb", 0.032, 0.3328, 0.2398], ["O", 0.8368, 0.608, 0.1611], ["Hf", 0.7956, 0.6701, 0.5388], ["Nb", 0.5443, 0.5638, 0.406], ["O", 0.2683, 0.5272, 0.6441], ["O", 0.7012, 0.4323, 0.0829], ["O", 0.4433, 0.5112, 0.1093], ["O", 0.233, 0.8027, 0.139], ["N", 0.4372, 0.555, 0.848], ["O", 0.6199, 0.2319, 0.616], ["O", 0.7327, 0.3293, 0.8719], ["O", 0.6041, 0.4442, 0.7449], ["Nb", 0.2852, 0.1795, 0.1317], ["Hf", 0.548, 0.3451, 0.1533], ["O", 0.6419, 0.6164, 0.2586], ["O", 0.2896, 0.0706, 0.0022], ["O", 0.8285, 0.5082, 0.6184], ["O", 0.6498, 0.1984, 0.1166], ["O", 0.6282, 0.678, 0.9852], ["O", 0.5334, 0.9858, 0.0548], ["Hf", 0.2674, 0.8992, 0.7962], ["Nb", 0.8171, 0.0049, 0.8274], ["N", 0.2438, 0.5825, 0.0335], ["O", 0.3704, 0.8652, 0.9296], ["O", 0.9752, 0.9014, 0.1054], ["O", 0.8144, 0.1034, 0.0037], ["O", 0.9384, 0.3761, 0.9465], ["O", 0.5194, 0.4251, 0.5146], ["Nb", 0.7896, 0.4913, 0.2463], ["O", 0.5181, 0.3671, 0.9675], ["N", 0.7174, 0.8619, 0.1779], ["Hf", 0.9253, 0.4064, 0.4999], ["O", 0.0225, 0.735, 0.2546], ["Nb", 0.3283, 0.632, 0.1662], ["O", 0.7991, 0.541, 0.4102], ["O", 0.7925, 0.3013, 0.4339], ["O", 0.5699, 0.9355, 0.5379], ["O", 0.6961, 0.7126, 0.6759], ["O", 0.0541, 0.0165, 0.5958], ["Hf", 0.6167, 0.5051, 0.9147], ["Hf", 0.9218, 0.9287, 0.5377], ["Nb", 0.0913, 0.6172, 0.3593], ["Hf", 0.446, 0.4782, 0.6756], ["O", 0.2932, 0.2901, 0.983], ["Hf", 0.3131, 0.1806, 0.8372], ["O", 0.9366, 0.1134, 0.8137], ["O", 0.0124, 0.6614, 0.9897], ["N", 0.8034, 0.9417, 0.68], ["O", 0.8056, 0.0507, 0.2295], ["O", 0.9393, 0.7511, 0.6307], ["Hf", 0.0573, 0.1514, 0.6998], ["O", 0.3943, 0.0254, 0.7675], ["Nb", 0.534, 0.9843, 0.8719], ["N", 0.4578, 0.7655, 0.1614], ["N", 0.8092, 0.0717, 0.4975]]}, "run_times": ["r²SCAN and HSE06 on the channel's crystal in our DFT code (4 atoms): 11 s on 16 vCPUs (Intel Xeon).", "melt, quench and vibrations of the glass with PET-MAD, 6 runs (105 atoms): 1,153 to 2,369 s each on 4 vCPUs (AMD EPYC, Intel Xeon).", "r²SCAN relaxation of the glass in our DFT code, 6 runs (105 atoms): 283 to 1,343 s each on 16 vCPUs (AMD EPYC, Intel Xeon).", "levels of the glass in our DFT code, once with HSE06 and twice with dielectric-dependent PBE0, 6 runs (105 atoms): 607 to 931 s each on 16 vCPUs (Intel Xeon).", "melt and quench of the insulator on the channel with PET-MAD, 10 runs (281 atoms): 701 to 1,917 s each on 16 vCPUs (AMD EPYC, Intel Xeon).", "r²SCAN relaxation of the stack in our DFT code, 10 runs (371 atoms): 555 to 1,282 s each on 16 vCPUs (AMD EPYC, Intel Xeon)."]}